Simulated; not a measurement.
{"formula": "K2Mn3Cl8", "space_group": "R-3m", "property": "refractive index and optical absorption", "method": {"name": "r²SCAN+U+rVV10 by independent particles, moved to HSE06's gap, without excitons, local fields, phonons or spin–orbit coupling", "program": "dft", "known_error": "We have no test on magnets, and in our tests on 54 other crystals with direct gaps over 1.2 eV, it missed the refractive index measured below the gap by 3% on average."}, "notes": ["In a magnet one shift for all transitions is crude, and those within an ion's own shell, which colour many such crystals, are missing.", "The onsets share the error of HSE06's gap. We have no test on such salts of divalent manganese, and in our tests on ten ionic halides without moments, to which it gave 4 to 6 eV, HSE06 was 1.1 to 2.6 eV narrower than the measured band gap.", "The remaining notes are on the crystal's structure and ground state.", "In our tests on five chlorides and bromides, the gap in r²SCAN with a U was up to 1.5 eV too narrow.", "r²SCAN+U+rVV10 can choose the wrong magnetic order, or give one to a crystal that really has none."], "caution": "The crystal's structure or ground state is in some doubt; see the notes after the results.", "values": {"refractive_index_at_long_wavelengths": 1.68, "electronic_permittivity": 2.82, "refractive_index_at_589_nm": 1.7, "refractive_index_at_589_nm_by_polarisation": {"across c": 1.71, "along c": 1.69}, "birefringence_at_long_wavelengths": 0.013, "birefringence_at_589_nm": 0.014, "abbe_number": 43, "onset_of_direct_absorption_at_1_per_μm_eV": 6.1, "onset_above_band_gap_eV": 1.2, "onset_of_direct_absorption_at_10_per_μm_eV": 6.67, "direct_absorption_at_589_nm_per_μm": 0, "efficiency_of_an_ideal_solar_cell_0.5_μm_thick_by_direct_absorption_percent": 0.0}, "structure": {"cell": {"a": 7.518, "c": 21.273}, "sites": [["K", "6c", 0, 0, 0.3407], ["Mn", "9d", 0.5, 0, 0.5], ["Cl", "6c", 0, 0, 0.0991], ["Cl", "18h", 0.1581, 0.8419, 0.232]], "relaxed_in": "r²SCAN+U+rVV10 (U = 1.7 eV on Mn)", "starting_structure": "a calculated one, made by putting other elements into a structure from the Materials Project or the Crystallography Open Database and relaxing it with the learned potential PET-OMat"}, "ground_state": {"method": "r²SCAN+U+rVV10", "program": "dft", "energy_above_hull_meV_per_atom": 29, "magnetic_order": "ferromagnetic", "kind_of_order_is_decided_in_this_method": false}, "notes_on_the_results": {"notes": ["Every transition is moved up by 0.84 eV, which makes the least direct gap 4.99 eV, as in HSE06. The band gap in HSE06 is 4.90 eV, and without a phonon or the flip of a spin nothing is absorbed between the two.", "The transition across r²SCAN+U+rVV10's least direct gap, at Γ, is forbidden or nearly so: its Kane energy 2|p|²/m is under 0.01 eV. The first transition at that point whose mean Kane energy is 1 eV or more lies 1.24 eV higher.", "Direct absorption that is under 1 per μm, but can still matter in a thick piece, begins at the least direct gap of 4.99 eV.", "Some polarisation reaches 1 per μm at 6.09 eV, and at 6.39 eV all of them do, a spread of 0.30 eV. By axis, it is first reached at 6.09 eV across c and 6.39 eV along c.", "Up to 12 eV, the mean ε₂, smoothed by 0.1 eV, has peaks of 2.9 at 7.9 eV and 3.6 at 10.7 eV.", "The remaining notes are on the crystal's structure and ground state.", "The magnetic order is undecided, since the lowest states are too close to rank with confidence."]}, "run_times": {"this_property": ["HSE06 single point with band energies (13 atoms, 16 k-points, bands at 2 k-points, spin-polarised): 24 s on 16 vCPUs (Intel Xeon).", "r²SCAN+U+rVV10 single point with independent-particle optics (13 atoms, 128 k-points, 145 bands, k·p interpolation between the k-points, spin-polarised): 35 s on 16 vCPUs (Intel Xeon).", "r²SCAN+U+rVV10 single point with independent-particle optics (13 atoms, 128 k-points, 1 k-point for the optics, 47 empty bands, spin-polarised): 37 s on 16 vCPUs (Intel Xeon).", "Together these used 26 vCPU-minutes."]}}